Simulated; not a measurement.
{"material": "amorphous Si₇₀Y₁₆B₁₄ oxide", "family": "silicate glasses and oxynitrides", "design": {"base": "Si", "second": "Y", "second_percent": 16, "third": "B", "third_percent": 14, "fourth": null, "fourth_percent": 0, "nitrogen": 0}, "nominal_atomic_percent": {"B": 4.91, "O": 64.91, "Si": 24.56, "Y": 5.61}, "method": "One cell of this glass, which learned potentials quenched from the melt and DFT then relaxed. One cell's values scatter about the glass's. Springs kept the hot anions from pairing. So fast a quench leaves more disorder than a real glass has, and the composition may really crystallise or unmix. VASP then calculated the cells in r²SCAN+rVV10 at one k-point, without spin. A cell counts as relaxed if no force is over 0.15 eV/Å. A learned potential proposes how the ions follow a strain or a field, and directions in which it slides are pinned. That can leave one cell's modulus a fifth too high. The moduli are Voigt's averages, an upper bound. Neighbours are counted within 1.32 times the cation's usual distance to its three nearest anions, and their means are over the cations. The mean bond length averages each kind of bond's median. The formation energy is from the elements' crystals and molecules, whose runs had their own cutoff and k-meshes, with no correction. The electrons' responses are plain r²SCAN's. The spectrum is of independent electrons on a finer mesh, with the empty bands raised by HSE06's shift. Tauc's line is fitted where α is 30,000 to 200,000 per cm, and no gap is given where it ends well below the cells' lowest transitions. The index is at 633 nm, from ε∞ in a finite field, with that spectrum's dispersion.", "check_against_measurements": {"summary": "Against measurements on dense films and bulk glasses of oxides and oxynitrides, this method's mean error, and its root-mean-square error in a change, were: density 1% low and 5% (45 cases); Young's modulus 18% low and 21% (29 cases); index 1% high and 3% (34 cases); dielectric constant κ 3% low and 37% (76 cases); Tauc gap 13% low and 23% (31 cases, and 1 with no value). Over amorphous materials of all sorts, they were 1% high and 2% for 50 bond lengths, and 1% high and 13% for 53 coordination numbers. No formation energy or thermal conductivity was compared.", "properties": {"density": {"bar": "met", "least_change_taken_as_resolved": "12%"}, "Young's modulus": {"bar": "missed, with an error in a change of 21% (23% among films), against a bar of 11% and 64% for predicting no change", "least_change_taken_as_resolved": "26%"}, "refractive index": {"bar": "missed, with an error in a change of 4.1% among films, against a bar of 3.5% and 19% for predicting no change", "least_change_taken_as_resolved": "7%"}, "dielectric constant κ": {"bar": "missed, with an error in a change of 37% (45% among films), against a bar of 15% and 90% for predicting no change", "least_change_taken_as_resolved": "45%"}, "Tauc gap": {"bar": "missed, with an error in a change of 23%, against a bar of 9% and 39% for predicting no change", "least_change_taken_as_resolved": "26%"}, "mean bond length": {"bar": "missed, with an error in a change of 2.7% among films, against a bar of 2% and 22% for predicting no change", "least_change_taken_as_resolved": "4%"}, "mean coordination number": {"bar": "missed, with an error in a change of 13% (15% among films), against a bar of 10% and 69% for predicting no change", "least_change_taken_as_resolved": "17%"}}}, "atoms_in_the_cell": {"B": 5, "O": 66, "Si": 24, "Y": 7}, "density_g_per_cm3": 2.725, "youngs_modulus_gpa": 58.696, "mean_coordination": 4.167, "mean_bond_length_angstrom": 1.78, "formation_energy_ev_per_atom": -3.069, "bulk_modulus_gpa": 39.074, "shear_modulus_gpa": 23.485, "failures": [], "structure_from_the_learned_potential": {"cubic_cell_side_angstrom": 11.426, "positions_angstrom": {"B": [[7.868, 3.674, 8.54], [9.03, 4.224, 0.213], [10.277, 0.914, 3.374], [7.11, 8.736, 8.162], [2.106, 10.981, 2.739]], "O": [[3.332, 9.018, 6.657], [10.971, 1.192, 2.237], [7.118, 11.352, 4.39], [6.453, 4.283, 2.398], [6.111, 11.381, 0.929], [5.346, 9.89, 5.266], [4.447, 9.454, 0.418], [7.626, 7.476, 8.533], [10.89, 4.928, 8.461], [4.918, 2.074, 6.817], [10.286, 9.137, 4.059], [0.018, 0.158, 10.571], [3.583, 5.223, 6.175], [9.449, 6.736, 4.259], [5.819, 4.876, 4.895], [7.724, 8.783, 4.54], [7.092, 8.987, 0.384], [6.922, 0.66, 7.845], [9.219, 2.947, 0.517], [0.867, 2.375, 0.262], [10.083, 5.048, 11.219], [3.8, 2.808, 4.098], [8.163, 0.304, 10.168], [7.773, 4.846, 0.208], [9.521, 0.36, 7.851], [1.818, 0.342, 1.585], [9.213, 10.491, 1.271], [6.669, 2.394, 4.202], [10.918, 2.564, 6.864], [1.658, 7.071, 5.997], [0.98, 10.154, 3.034], [0.492, 6.875, 10.048], [3.338, 4.838, 2.334], [8.075, 5.052, 8.745], [3.183, 11.088, 3.452], [8.734, 8.071, 2.185], [2.584, 0.819, 10.183], [6.6, 3.275, 8.461], [3.011, 8.015, 10.041], [1.533, 2.864, 2.795], [10.787, 0.205, 4.444], [5.966, 9.505, 2.72], [8.591, 1.765, 5.875], [9.711, 8.447, 11.194], [10.329, 4.879, 5.865], [4.846, 1.573, 9.292], [2.335, 6.129, 8.343], [5.044, 7.327, 5.534], [3.675, 7.039, 0.986], [2.517, 4.958, 11.198], [0.87, 9.626, 5.683], [6.383, 2.551, 0.357], [1.307, 4.382, 6.674], [5.782, 5.752, 7.441], [8.083, 6.134, 6.336], [8.966, 1.345, 3.318], [1.228, 8.524, 8.114], [5.869, 8.806, 7.595], [1.822, 9.013, 0.674], [0.966, 2.496, 9.206], [3.686, 2.425, 1.437], [5.113, 4.94, 0.287], [7.947, 9.75, 8.397], [2.618, 0.648, 6.477], [8.28, 4.398, 4.308], [8.913, 2.867, 8.312]], "Si": [[5.875, 9.804, 1.11], [7.857, 1.351, 4.522], [7.31, 6.078, 7.736], [1.756, 8.611, 6.58], [11.162, 4.178, 7.067], [9.04, 5.506, 5.186], [3.175, 3.255, 2.714], [9.525, 1.834, 7.201], [1.069, 1.338, 10.362], [5.063, 5.764, 5.969], [1.002, 1.775, 1.766], [5.861, 1.861, 8.088], [6.406, 4.108, 0.773], [6.56, 9.848, 4.168], [0.065, 10.138, 4.383], [8.144, 11.354, 8.648], [6.747, 4.003, 3.925], [3.2, 8.374, 0.211], [8.652, 9.021, 0.855], [1.764, 7.409, 9.215], [2.188, 5.731, 6.774], [3.632, 5.414, 0.825], [9.03, 8.19, 3.75], [4.869, 8.734, 6.306]], "Y": [[8.146, 1.093, 0.678], [4.498, 1.196, 0.007], [9.762, 6.661, 9.857], [2.899, 1.823, 8.077], [4.092, 0.931, 5.039], [0.022, 10.097, 0.627], [0.677, 4.417, 10.382]]}}, "structure_relaxed_by_dft": {"cubic_cell_side_angstrom": 11.361, "positions_angstrom": {"B": [[7.841, 3.576, 8.521], [9.004, 4.223, 0.231], [10.228, 0.945, 3.352], [7.064, 8.641, 8.163], [2.134, 10.914, 2.691]], "O": [[3.295, 8.946, 6.641], [10.924, 1.184, 2.207], [7.127, 11.273, 4.365], [6.397, 4.232, 2.34], [6.081, 0.01, 1.03], [5.322, 9.87, 5.287], [4.38, 9.513, 0.443], [7.558, 7.368, 8.51], [10.818, 4.916, 8.389], [4.892, 2.011, 6.752], [10.205, 9.139, 3.994], [11.313, 0.19, 10.513], [3.546, 5.237, 6.086], [9.441, 6.712, 4.278], [5.789, 4.87, 4.826], [7.674, 8.704, 4.564], [7.004, 8.965, 0.386], [6.885, 0.56, 7.77], [9.176, 2.953, 0.584], [0.859, 2.391, 0.238], [10.062, 5.028, 11.161], [3.821, 2.804, 4.032], [8.095, 0.291, 10.118], [7.747, 4.853, 0.182], [9.491, 0.283, 7.797], [1.823, 0.357, 1.55], [9.128, 10.431, 1.304], [6.617, 2.374, 4.182], [10.893, 2.496, 6.834], [1.579, 7.034, 5.97], [0.992, 10.131, 3.031], [0.487, 6.848, 10.011], [3.349, 4.863, 2.321], [8.025, 4.954, 8.73], [3.251, 10.991, 3.348], [8.638, 8.002, 2.184], [2.536, 0.78, 10.114], [6.578, 3.165, 8.409], [3.003, 8.02, 9.991], [1.524, 2.881, 2.778], [10.729, 0.253, 4.435], [5.912, 9.431, 2.748], [8.536, 1.77, 5.873], [9.617, 8.404, 11.126], [10.297, 4.77, 5.789], [4.808, 1.457, 9.218], [2.336, 6.125, 8.297], [5.067, 7.314, 5.516], [3.689, 7.072, 1.002], [2.502, 5.009, 11.138], [0.825, 9.589, 5.67], [6.34, 2.557, 0.266], [1.333, 4.323, 6.661], [5.73, 5.66, 7.397], [8.059, 6.02, 6.327], [8.925, 1.389, 3.3], [1.189, 8.507, 8.093], [5.816, 8.761, 7.618], [1.776, 8.986, 0.689], [0.966, 2.494, 9.118], [3.627, 2.47, 1.359], [5.098, 4.982, 0.238], [7.942, 9.62, 8.403], [2.575, 0.628, 6.339], [8.239, 4.374, 4.228], [8.904, 2.777, 8.329]], "Si": [[5.818, 9.791, 1.155], [7.822, 1.354, 4.509], [7.26, 5.969, 7.714], [1.709, 8.57, 6.556], [11.117, 4.116, 7.023], [9.014, 5.443, 5.145], [3.165, 3.278, 2.672], [9.502, 1.773, 7.182], [1.036, 1.341, 10.282], [5.038, 5.741, 5.913], [1.011, 1.791, 1.736], [5.828, 1.764, 8.025], [6.368, 4.109, 0.712], [6.528, 9.783, 4.184], [0.055, 10.116, 4.361], [8.111, 11.23, 8.607], [6.701, 3.978, 3.866], [3.173, 8.388, 0.224], [8.564, 8.966, 0.863], [1.753, 7.395, 9.179], [2.164, 5.707, 6.732], [3.633, 5.449, 0.815], [8.976, 8.141, 3.743], [4.842, 8.701, 6.314]], "Y": [[8.098, 1.108, 0.686], [4.461, 1.161, 11.36], [9.694, 6.629, 9.795], [2.863, 1.75, 7.978], [4.091, 0.914, 4.953], [11.346, 10.073, 0.639], [0.694, 4.421, 10.302]]}}, "run_times": ["melt and quench on the learned potential PET-MAD-S 1.6 (with VASP's single points, to correct its pressure), 6 runs (97 to 102 atoms): 3,783 to 6,191 s each on 4 vCPUs (AMD EPYC, Intel Xeon).", "r²SCAN+rVV10 relaxation in VASP, 6 runs (97 to 102 atoms): 271 to 690 s each on 16 vCPUs (AMD EPYC, Intel Xeon).", "r²SCAN response to a field in VASP, 4 runs (97 atoms): 987 to 2,515 s each on 16 vCPUs (AMD EPYC).", "r²SCAN response to a field in VASP (again, by damped steps, as the Born charges had missed their sum rule) (97 atoms): 1,613 s on 16 vCPUs (AMD EPYC).", "r²SCAN+rVV10 force constants in VASP, 4 runs (97 atoms): 412 to 687 s each on 16 vCPUs (AMD EPYC, Intel Xeon).", "r²SCAN+rVV10 elastic constants in VASP, 6 runs (97 to 102 atoms): 749 to 1,209 s each on 16 vCPUs (AMD EPYC, Intel Xeon).", "HSE06 levels in VASP, 4 runs (97 atoms): 142 to 233 s each on 16 vCPUs (AMD EPYC, Intel Xeon).", "r²SCAN optical spectrum in VASP, 4 runs (97 atoms): 395 to 495 s each on 16 vCPUs (AMD EPYC, Intel Xeon)."]}